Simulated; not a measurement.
{"formula": "Ag3AlF6", "space_group": "C2/m", "property": "orbital make-up of the electronic states", "method": {"name": "r²SCAN, with Löwdin's projections of the states", "program": "our DFT code", "known_error": "In our tests on 61 crystals, our DFT code and VASP agreed within 0.05 eV on a centre and 1 point on a share nine times in ten, but another choice of orbitals often changes a share by 10 to 60% of itself, and typically moves a centre by 0.1 eV, or by 0.3 for an early metal's d and 0.7 for a metal's p."}, "notes": ["Our DFT code projects the states on free atoms' orbitals, made orthogonal by Löwdin's method, and our own script averages over energy, so counts and shares are approximate.", "A shell's centre is the mean energy of the middle 80% of its filled states, over all its element's atoms, and its marks are the means around their 10% and 90% points. Its count includes its share of the bonds, so a formally empty shell has one too.", "What a shell has below the lowest energy that is counted, as in the 2s bands of N, O and F, is left out, so its count can be short.", "Energies are from the valence-band top, and states are counted down to −12 eV. A shell may have gaps between its marks, so its centre is a mean and needn't be a level. Weight in a distant band can pull a mark far out, and the centre too.", "The shares of the highest filled and the lowest empty state are means over any states that are degenerate with them. Those within 0.3 eV can differ, since a flatter band nearby can outweigh that state.", "The remaining notes are on the crystal's structure and ground state.", "r²SCAN puts Cu's and Ag's filled d levels too high, so such a compound's gap is typically 1 to 2 eV too narrow, and can close."], "caution": "Some of these results are doubtful; see the notes after them.", "structure": {"cell": {"a": 9.651, "b": 5.435, "c": 6.165, "beta": 127.23}, "sites": [["Ag", "2a", 0, 0, 0], ["Ag", "4i", 0.2996, 0, 0.8112], ["Al", "2d", 0, 0.5, 0.5], ["F", "4i", 0.287, 0, 0.4265], ["F", "8j", 0.0729, 0.2671, 0.7571]], "relaxed_in": "r²SCAN", "starting_structure": "a calculated one from the Open Quantum Materials Database"}, "values": {"filled_shells": {"Ag 4d": {"electrons_per_atom": 9.9, "centre_eV": -0.94, "lower_mark_eV": -2.7, "upper_mark_eV": -0.3}, "Al 3p": {"electrons_per_atom": 0.5, "centre_eV": -5.04, "lower_mark_eV": -5.5, "upper_mark_eV": -2.6}, "F 2p": {"electrons_per_atom": 5.7, "centre_eV": -3.92, "lower_mark_eV": -5.5, "upper_mark_eV": -1.8}}, "shares_within_0.3_eV_of_the_valence_band_top_percent": {"Ag 4d": 81, "F 2p": 18, "the rest": 1}, "shares_within_0.3_eV_of_the_conduction_band_bottom_percent": {"Ag 4d": 7, "F 2p": 5, "the rest": 87}, "shares_of_the_highest_filled_state_percent": {"Ag 4d": 78, "F 2p": 21, "the rest": 1}, "shares_of_the_lowest_empty_state_percent": {"Ag 4d": 8, "F 2p": 3, "the rest": 89}}, "ground_state": {"method": "r²SCAN", "program": "our DFT code", "energy_above_hull_meV_per_atom": 1, "magnetic_order": "none"}, "notes_on_the_results": {"notes": ["The rest of the states lies in shells that aren't named, such as most elements' outer s, or in no orbital, as between the atoms. At the conduction-band bottom it is so large that the named shells are a poor description. Most metals' empty p shells aren't projected on, so their neighbours' counts and shares take in part of that weight."]}, "run_times": {"this_property": ["Our DFT code, r²SCAN single point with density of states (10 atoms, 6×6×6 k-mesh, 13×13×13 k-mesh for the density of states): 21 s on 16 vCPUs (AMD EPYC)."]}}